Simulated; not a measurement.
{"material": "Fm-3m YP(100) on P6₃/mmc Co(10-10)", "family": "joints between two conductors", "design": {"substrate": "Co", "film": "YP", "fit": 1}, "method": "One abrupt interface between two stoichiometric slabs in vacuum, at 0 K, with the film strained to the substrate. Indices are on the axes of each space group's standard setting. Each crystal was relaxed beforehand in r²SCAN+rVV10 in VASP. The learned potential PET-MAD ranked its faces and endings, and with D3 chose the arrangement, and but for magnetic metals and some other magnets set the film's thinning and inner displacements and each slab's far face, which DFT holds as they are. r²SCAN+rVV10 in our DFT code (PAW, 480 eV, dipole correction) relaxed up to 6 Å on each side of the interface, and the same atoms of each slab alone, for up to three pairs of endings. The values are those of the pair with the highest work of separation less the cost of its two cuts, which is the potential's less what the bare slabs gain in DFT.", "check_against_measurements": {"summary": "The works were compared with published values for 30 pairs. The 6 pairs of solid elements, whose values rest on estimated surface energies, were 0.27 J/m² off (root mean square), but the 24 of a metal on a carbide, nitride or boride, mostly measured as liquid drops and then raised by 28% (the median by which the solid metals' calculated surface energies exceed their liquids' measured surface tensions), were 1.3 J/m² too high on average, and their differences hardly beat predicting none (1.15 against 1.26 J/m²). The work functions of 41 faces, nearly all of elements, were 0.31 eV off, and 0.11 eV too low on average. Works between other compounds, and the distance, are unchecked. About a fifth of the library was added after this comparison: most of its magnets, ordered alloys and semimetals, every crystal of over 24 atoms, and those with Pr, Nd or a noble gas.", "properties": {"work of separation": {"bar": "missed, with an error in a change of 1.18 J/m², against a bar of 0.45 and 1.44 for predicting no change", "least_change_taken_as_resolved": "1.45 J/m²"}, "contact potential": {"bar": "missed, with an error in a change of 0.41 eV, against a bar of 0.30 and 0.82 for predicting no change", "least_change_taken_as_resolved": "0.45 eV"}}}, "warnings": ["Nothing tests how far the two crystals would react in time, or whether this interface could be grown. Other faces, endings or oxygen contents can give very different values."], "caution": "Some of these results are doubtful; see the notes after them.", "substrate": {"formula": "Co", "space_group": "P6_3/mmc", "lattice_lengths_A": [2.466, 2.466, 4.003], "face": "(10-10)", "cells_in_the_ending": 1, "outer_planes_before_relaxing": "Co, Co at 0.7 Å, Co at 2.1 Å, Co at 2.8 Å", "bare_work_function_eV": 4.83}, "film": {"formula": "YP", "space_group": "Fm-3m", "lattice_lengths_A": [5.67, 5.67, 5.67], "face": "(100)", "cells_in_the_ending": 1, "outer_planes_before_relaxing": "YP, YP at 2.8 Å", "on_the_relaxed_bare_face": "each element's outermost atom lies at a depth of 0.0 Å for P and 0.1 Å for Y", "note": "The lattice lengths are the unstrained crystal's, and the bare levels the strained film's.", "bare_work_function_eV": 4.06}, "fit": "3 cells of YP(100) on 5 of Co(10-10), with [011] along [0001], in 49.4 Å² and 90 atoms; the film is strained by +2.5% and −0.2% in the plane and −0.1% along its normal", "values": {"work_of_separation_J_per_m2": 2.66, "shortest_distance_across_A": 2.19, "contact_potential_eV": -0.77}, "standard_errors": {"contact_potential_eV": 0.07}, "definitions": {"work_of_separation_J_per_m2": "The energy to part the interface into two relaxed slabs, with the film still strained.", "shortest_distance_across_A": "The shortest distance between an atom of the substrate and one of the film.", "contact_potential_eV": "The film's work function less the substrate's, on the bare faces that join.", "standard_errors": "Rough allowances for tied endings, a field in a slab, charge in r²SCAN's bands or a semimetal's gap on the k-mesh. They aren't statistical, and leave out the method's own error."}, "search": ["the learned potential PET-MAD, with D3's dispersion, relaxed 32 placings, and has a work of separation of 3.36 J/m² for this one", "Co ends, before relaxing and in one cell of its face, in Co, Co at 0.7 Å, Co at 2.1 Å, Co at 2.8 Å", "YP ends, before relaxing and in one cell of its face, in YP, YP at 2.8 Å", "the potential has no spin, and was given Ni in place of Co", "in the search, ferromagnetic Co kept its bulk's structure throughout"], "other_endings": [], "bonding": "shortest distance across 2.19 Å (P–Co, the film's atom first); contacts within 1.17 times their covalent radii and 0.7 Å of both atoms' shortest: P–Co 10.1 per nm² at 2.19–2.47 Å, Y–Co 18.2 per nm² at 2.86–3.36 Å", "structure": {"cell_A": [[0.0, 4.003, 0.0], [-12.331, 0.0, 0.0], [0.0, 0.0, 38.4]], "symbols": "Co Co Co Co Co Co Co Co Co Co Co Co Co Co Co Co Co Co Co Co Co Co Co Co Co Co Co Co Co Co Co Co Co Co Co Co Co Co Co Co Co Co Co Co Co Co Co Co Co Co Co Co Co Co Co Co Co Co Co Co Y P Y P Y P Y P Y P Y P Y P Y P Y P Y P Y P Y P Y P Y P Y P", "substrate_atoms": 60, "positions_from_the_learned_potential_A": [[-8.63, 3.0, 6.86], [-9.86, 1.0, 7.57], [-7.4, 3.0, 9.0], [-8.63, 1.0, 9.71], [-8.63, 3.0, 11.13], [-9.86, 1.0, 11.84], [-7.4, 3.0, 13.27], [-8.63, 1.0, 13.98], [-8.63, 3.0, 15.4], [-9.86, 1.0, 16.12], [-7.4, 3.0, 17.54], [-8.63, 1.0, 18.25], [-6.17, 3.0, 6.86], [-7.4, 1.0, 7.57], [-4.93, 3.0, 9.0], [-6.17, 1.0, 9.71], [-6.17, 3.0, 11.13], [-7.4, 1.0, 11.84], [-4.93, 3.0, 13.27], [-6.17, 1.0, 13.98], [-6.17, 3.0, 15.4], [-7.4, 1.0, 16.12], [-4.93, 3.0, 17.54], [-6.17, 1.0, 18.25], [-3.7, 3.0, 6.86], [-4.93, 1.0, 7.57], [-2.47, 3.0, 9.0], [-3.7, 1.0, 9.71], [-3.7, 3.0, 11.13], [-4.93, 1.0, 11.84], [-2.47, 3.0, 13.27], [-3.7, 1.0, 13.98], [-3.7, 3.0, 15.4], [-4.93, 1.0, 16.12], [-2.47, 3.0, 17.54], [-3.7, 1.0, 18.25], [-1.23, 3.0, 6.86], [-2.47, 1.0, 7.57], [-0.0, 3.0, 9.0], [-1.23, 1.0, 9.71], [-1.23, 3.0, 11.13], [-2.47, 1.0, 11.84], [-0.0, 3.0, 13.27], [-1.23, 1.0, 13.98], [-1.23, 3.0, 15.4], [-2.47, 1.0, 16.12], [-0.0, 3.0, 17.54], [-1.23, 1.0, 18.25], [-11.1, 3.0, 6.86], [-12.33, 1.0, 7.57], [-9.86, 3.0, 9.0], [-11.1, 1.0, 9.71], [-11.1, 3.0, 11.13], [-12.33, 1.0, 11.84], [-9.86, 3.0, 13.27], [-11.1, 1.0, 13.98], [-11.1, 3.0, 15.4], [-12.33, 1.0, 16.12], [-9.86, 3.0, 17.54], [-11.1, 1.0, 18.25], [-4.91, 3.0, 31.42], [-2.85, 1.0, 31.54], [-2.86, 1.0, 28.71], [-4.91, 3.0, 28.68], [-4.91, 3.0, 25.86], [-2.86, 1.0, 25.86], [-2.85, 1.0, 23.0], [-4.91, 3.0, 23.02], [-4.92, 3.0, 20.19], [-2.73, 1.0, 20.17], [-0.8, 3.0, 31.42], [-11.08, 1.0, 31.54], [-11.08, 1.0, 28.71], [-0.8, 3.0, 28.68], [-0.8, 3.0, 25.86], [-11.08, 1.0, 25.86], [-11.08, 1.0, 23.07], [-0.81, 3.0, 23.08], [-0.72, 3.0, 20.26], [-11.08, 1.0, 20.38], [-9.02, 3.0, 31.42], [-6.97, 1.0, 31.54], [-6.97, 1.0, 28.71], [-9.02, 3.0, 28.68], [-9.02, 3.0, 25.86], [-6.97, 1.0, 25.86], [-6.97, 1.0, 23.0], [-9.02, 3.0, 23.08], [-9.11, 3.0, 20.26], [-7.11, 1.0, 20.18]], "relaxed_positions_A": [[-8.63, 3.0, 6.86], [-9.86, 1.0, 7.57], [-7.4, 3.0, 9.0], [-8.63, 1.0, 9.71], [-8.63, 3.0, 11.13], [-9.86, 1.0, 11.84], [-7.41, 3.0, 13.25], [-8.64, 1.0, 13.98], [-8.63, 3.0, 15.4], [-9.86, 1.0, 16.11], [-7.39, 3.0, 17.53], [-8.59, 1.0, 18.23], [-6.17, 3.0, 6.86], [-7.4, 1.0, 7.57], [-4.93, 3.0, 9.0], [-6.17, 1.0, 9.71], [-6.17, 3.0, 11.13], [-7.4, 1.0, 11.84], [-4.93, 3.0, 13.25], [-6.17, 1.0, 13.97], [-6.18, 3.0, 15.37], [-7.4, 1.0, 16.12], [-4.93, 3.0, 17.42], [-6.13, 1.0, 18.17], [-3.7, 3.0, 6.86], [-4.93, 1.0, 7.57], [-2.47, 3.0, 9.0], [-3.7, 1.0, 9.71], [-3.7, 3.0, 11.13], [-4.93, 1.0, 11.84], [-2.46, 3.0, 13.25], [-3.69, 1.0, 13.97], [-3.68, 3.0, 15.37], [-4.93, 1.0, 16.05], [-2.47, 3.0, 17.53], [-3.73, 1.0, 18.17], [-1.23, 3.0, 6.86], [-2.47, 1.0, 7.57], [0.0, 3.0, 9.0], [-1.23, 1.0, 9.71], [-1.23, 3.0, 11.13], [-2.47, 1.0, 11.84], [0.0, 3.0, 13.25], [-1.23, 1.0, 13.98], [-1.24, 3.0, 15.4], [-2.46, 1.0, 16.12], [0.01, 3.0, 17.48], [-1.27, 1.0, 18.22], [-11.1, 3.0, 6.86], [-12.33, 1.0, 7.57], [-9.86, 3.0, 9.0], [-11.1, 1.0, 9.71], [-11.1, 3.0, 11.13], [-12.33, 1.0, 11.84], [-9.87, 3.0, 13.25], [-11.1, 1.0, 13.99], [-11.1, 3.0, 15.38], [-12.33, 1.0, 16.11], [-9.87, 3.0, 17.49], [-11.1, 1.0, 18.28], [-4.91, 3.0, 31.5], [-2.86, 1.0, 31.62], [-2.86, 1.0, 28.79], [-4.92, 3.0, 28.76], [-4.91, 3.0, 25.95], [-2.86, 1.0, 25.95], [-2.85, 1.0, 23.11], [-4.91, 3.0, 23.07], [-4.92, 3.0, 20.29], [-2.75, 1.0, 20.19], [-0.8, 3.0, 31.5], [-11.08, 1.0, 31.62], [-11.08, 1.0, 28.79], [-0.81, 3.0, 28.76], [-0.8, 3.0, 25.95], [-11.08, 1.0, 25.95], [-11.08, 1.0, 23.19], [-0.81, 3.0, 23.15], [-0.72, 3.0, 20.39], [-11.08, 1.0, 20.46], [-9.03, 3.0, 31.5], [-6.97, 1.0, 31.62], [-6.97, 1.0, 28.79], [-9.03, 3.0, 28.76], [-9.02, 3.0, 25.95], [-6.97, 1.0, 25.95], [-6.98, 1.0, 23.11], [-9.01, 3.0, 23.15], [-9.11, 3.0, 20.4], [-7.09, 1.0, 20.19]], "largest_force_eV_per_A": 0.047}, "notes_on_the_results": {"warnings": ["YP has few states at its Fermi level, which its faces, strain or doping can therefore move, and it's calculated without spin–orbit coupling. On this k-mesh its slab shows a gap of 0.13 eV, within which that level is unsure, and the standard errors allow half of it."]}, "run_times": ["structure search with the learned potential PET-MAD and D3 (90 atoms): 119 s on 16 vCPUs (Intel Xeon).", "r²SCAN+rVV10 relaxation of a slab in our DFT code, 3 runs (30 to 90 atoms): 34 to 570 s each on 16 vCPUs (AMD EPYC, Intel Xeon).", "r²SCAN+rVV10 single point of a slab in our DFT code, 2 runs (60 to 90 atoms): 239 to 634 s each on 60 vCPUs (AMD EPYC).", "r²SCAN+rVV10 single point of a slab in our DFT code (30 atoms): 64 s on 16 vCPUs (Intel Xeon).", "r²SCAN+rVV10 single point of a slab in our DFT code, with no result as it stopped with an error, 2 runs: 346 to 750 s each on 16 vCPUs (AMD EPYC, Intel Xeon)."]}